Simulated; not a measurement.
{"compound": "Pt(cod)(Me)Br", "formula": "C9H15BrPt", "g_per_mol": 398.2, "ligands_with_charges_guessed_from_their_bond_lengths": {"cod": "C1CC=CCCC=C1, bound by 4 C", "Me": "[CH3-], bound by 1 C", "Br": "[Br-], bound by 1 Br"}, "crystal": "The start is a measured structure (at 296 K, Ha, 2010, doi:10.1107/S1600536809052660; COD 2224723). As it's used here, it's in P2_12_12_1 and is made of molecules, with 4 C9H15BrPt in a primitive cell.", "method": "Plane-wave PAW DFT in VASP 6.6.1, at 520 eV, without spin–orbit coupling. rev-vdW-DF2 relaxed the crystal, with its cell and in its starting symmetry unless a mode at Γ proved clearly unstable, and the free molecule. r²SCAN-D4, r²SCAN+rVV10 and, in all but the dearest crystals, PBE0-D4 are single points on those structures. The compound is taken to stay this crystal and to evaporate whole: melting, other crystal forms, the loss of a ligand and decomposition weren't calculated, so a value doesn't show that it can be sublimed. Each molecule is in a cube that keeps it over 9 Å from its images, with a dipole correction. The crystal's k-mesh is 3×2×2 for its energies, in a primitive cell of 6.9×11.0×12.7 Å, and repeats over at least 10.5 Å for its relaxation. PBE0's exact exchange is cut off at 7 Å in both phases. No larger or smaller molecule was tried in the vapour. Every method shares rev-vdW-DF2's harmonic vibrations. The crystal has no thermal expansion or disorder, which overstates the entropy of sublimation and the pressure. The gas is ideal, with one conformer and any mirror image. Above its melting point the real pressure is the liquid's, which is lower. The vibrations come from finite differences, of 0.007 Å in the gas and 0.007 Å in the crystal, in a cell of 208 atoms at one k-point, with Phonopy and no dipole–dipole correction. Imaginary modes count as real, and none as under 8 cm⁻¹. By our own approximation, each group that can turn has a weak further spring, so that its entropy tends to a free rotor's and doesn't grow without limit.", "known_errors": ["In a check against measurements, rev-vdW-DF2 met our marks for enthalpies and temperatures, but missed our mark for changes between like compounds. They're mostly halides, carbonyls, cyclopentadienyls and β-diketonates, with no amide or alkoxide. Some vibrations, single points and gases' shapes were redone after its first scores.", "On 69 measured crystals the enthalpy's mean error was 13% in rev-vdW-DF2, 13% in r²SCAN-D4, 19% in r²SCAN+rVV10 and 11% in PBE0-D4, with biases of +8%, +3%, +17% and +3%. Part of that is the measurements', as two of one compound differ by 13% on average, in the 39 that have several. In rev-vdW-DF2 the change between 92 like pairs was off by 14 kJ/mol (81% of its mean size), with the right sign in 40 of the 53 changes of 10 kJ/mol or more.", "On 29, the kelvins at which a measured pressure is reached were off by 8%, 12%, 8% and 12%, in that order of methods, and the pressures by a mean 1.0, 1.6, 1.0 and 1.7 powers of ten. For the 16 metal-organics, hypothetical packings included, log10 of the calculated pressure over the measured one averaged +1.2, +1.9, +0.1 and +2.4, and 9 M(acac)3's entropies of sublimation were 12 to 20% too high, which r²SCAN+rVV10's high enthalpies offset.", "Hypothetical packings were off by 24% in 25 enthalpies and 15% in 6 temperatures, in rev-vdW-DF2. The worst temperature, ZrBr4's, was off by -44%.", "A second DFT program, our DFT code, repeated 44 early crystals' static energies on the same structures. It differed by a mean 1.5% in r²SCAN+rVV10, but was always lower in rev-vdW-DF2: by 4 to 7% for compounds with carbon, and by up to 18% for halides.", "In small crystals, 680 eV (six tested) or finer grids (five) moved the static energies by 0.6% at most. Another 3 Å on the least vacuum and the mesh's least repeat (eleven) moved them by up to 0.3%, or 2% in SbI3. A larger cell for the vibrations moved six crystals' entropies by up to 1.6%, and their lowest optical modes by up to 7%, but in 39 whose first cell had forces of over 0.04 eV/Å it moved the entropy by up to 6%, and in 17 of those a low mode by 10 to 58%. ", "For a random 30 early molecules of over 35 atoms, a longer search of the gas's shapes, from another seed, gained at most 0.6 kJ/mol (0.3% of the static energy). "], "spin": {"net_unpaired_electrons": "0", "about": "No other spin of the crystal's own molecule was calculated."}, "sublimation": [{"change": "Pt(cod)(Me)Br, crystal → Pt(cod)(Me)Br, gas", "static_energy_kJ_per_mol": {"rev-vdW-DF2": 113.1, "r²SCAN-D4": 104.4, "r²SCAN+rVV10": 117.2, "PBE0-D4": 107.5, "range": "12.8 kJ/mol, 12% of their mean size"}, "enthalpy_at_298_K_kJ_per_mol": {"rev-vdW-DF2": 109.6, "r²SCAN-D4": 100.9, "r²SCAN+rVV10": 113.7, "PBE0-D4": 104.0, "range": "12.8 kJ/mol, 12% of their mean size"}, "entropy_at_298_K_and_1_bar_J_per_mol_K": 197, "zero_point_change_kJ_per_mol": -0.5}], "vapour_pressure_over_the_crystal": {"°C": [25, 125, 175, 225], "log10_Pa": {"r²SCAN-D4": [-2.4, 2.0, 3.5, 4.6], "r²SCAN+rVV10": [-4.6, 0.3, 2.0, 3.3], "PBE0-D4": [-2.9, 1.6, 3.1, 4.3]}, "K_at_which_it_is_133_Pa_(1_Torr)": {"rev-vdW-DF2": 437, "r²SCAN-D4": 401, "r²SCAN+rVV10": 453, "PBE0-D4": 414, "range": "52 K, 12% of their mean size"}}, "parts_of_the_first_static_energy_kJ_per_mol": {"parting_the_rigid_molecules_in_rev-vdW-DF2": 116.8, "their_relaxing_in_the_gas_in_rev-vdW-DF2": -3.7, "the_D4_term_of_r²SCAN-D4": 55.8, "the_D4_term_of_PBE0-D4": 97.0}, "in_rev-vdW-DF2": {"mean_bonds_Å": {"measured": {"Pt–Br": 2.441, "Pt–C": 2.186}, "relaxed_crystal": {"Pt–Br": 2.479, "Pt–C": 2.19}, "gas": {"Pt–Br": 2.449, "Pt–C": 2.181}}, "crystal": {"density_g_per_cm3": 2.74, "short_contacts_between_molecules_Å": {"H···H": 2.05, "Br···H": 2.73, "C···H": 2.87, "Pt···C": 3.82}, "lowest_optical_modes_at_Γ_cm-1": "21 26 34 36 37 38 38 39 43 44 47 49", "space_group": "P2_12_12_1", "hall_symbol": "P 2ac 2ab", "cell_Å_and_degrees": [6.94, 10.958, 12.694, 90.0, 90.0, 90.0], "fractional_sites": "Pt 0.6642 0.0970 0.3798; Br 0.3765 0.0985 0.2642; C 0.9733 0.9183 0.4617; C 0.7570 0.1035 0.6117; C 0.8085 0.8381 0.4184; C 0.6384 0.9846 0.6077; C 0.7625 0.2524 0.3048; C 0.9464 0.0538 0.4401; C 0.8537 0.1363 0.5093; C 0.6124 0.8975 0.4208; C 0.5374 0.9657 0.5033; H 0.9930 0.9041 0.5470; H 0.1085 0.8892 0.4234; H 0.8673 0.0973 0.6745; H 0.6631 0.1804 0.6336; H 0.8043 0.7502 0.4613; H 0.8393 0.8141 0.3358; H 0.5292 0.9872 0.6709; H 0.7314 0.9058 0.6249; H 0.9204 0.2498 0.2962; H 0.7225 0.3333 0.3519; H 0.6966 0.2615 0.2265; H 0.0498 0.0929 0.3841; H 0.8954 0.2329 0.5033; H 0.5128 0.8674 0.3591; H 0.3836 0.9884 0.5004"}, "gas": {"Pt(cod)(Me)Br": {"search": "The learned potential OrbMol-v2 relaxed 16 shaken starts, with any groups turned, and no other isomer tried. DFT relaxed the shape that it has in the crystal's start, and the potential's lowest. They ended within 0.3 kJ/mol.", "ligand_atoms_at_bonding_distance": "Pt has 1 Br and 5 C", "dipole_D": 6.2, "symmetry_within_0.3_Å": {"symmetry_number": 1, "is_chiral": true}, "lowest_modes_cm-1": "62 97 111 146 165 169 210 229 235 243 295 328", "structure_Å": "Pt 0.058 -0.085 0.307; Br -1.612 -1.644 -0.574; C 0.748 2.916 0.428; C 2.855 0.719 -0.431; C -0.376 2.776 -0.622; C 2.111 1.198 -1.698; C -0.023 -1.098 2.102; C 1.018 1.624 1.186; C 1.991 0.664 0.807; C -0.418 1.431 -1.308; C 0.677 0.710 -1.758; H 1.680 3.267 -0.042; H 0.460 3.695 1.150; H 3.741 1.357 -0.243; H 3.243 -0.297 -0.605; H -0.296 3.585 -1.373; H -1.348 2.920 -0.123; H 2.649 0.824 -2.583; H 2.134 2.295 -1.769; H 0.579 -0.607 2.883; H 0.347 -2.123 1.945; H -1.071 -1.157 2.426; H 0.728 1.630 2.242; H 2.389 0.024 1.602; H -1.404 1.107 -1.655; H 0.475 -0.151 -2.402"}}}, "run_times": ["r²SCAN single point on a molecule, to choose its spin, in VASP (26 atoms): 48 s on 16 vCPUs (AMD EPYC).", "rev-vdW-DF2 relaxation of a crystal and its cell in VASP (104 atoms): 501 s on 16 vCPUs (Intel Xeon).", "rev-vdW-DF2 force constants of a crystal by finite differences in VASP, 4 runs (208 atoms): 2,207 to 4,264 s each on 32 vCPUs (AMD EPYC, Intel Xeon).", "phonons and free energies from the force constants, in Phonopy (104 atoms): 4 s on 4 vCPUs (Intel Xeon).", "single points on a crystal, up to r²SCAN+rVV10, in VASP (104 atoms): 269 s on 16 vCPUs (Intel Xeon).", "single points on a crystal, up to PBE0, in VASP (104 atoms): 3,001 s on 16 vCPUs (Intel Xeon).", "rev-vdW-DF2 single point on a molecule in its crystal's shape, in VASP (26 atoms): 109 s on 16 vCPUs (AMD EPYC).", "a search of a molecule's shapes, with the learned potential OrbMol-v2 (26 atoms): 23 s on 8 vCPUs (Intel Xeon).", "rev-vdW-DF2 relaxation of a molecule in VASP, 2 runs (26 atoms): 310 to 577 s each on 16 vCPUs (AMD EPYC, Intel Xeon).", "rev-vdW-DF2 force constants of a molecule by finite differences in VASP, 3 runs (26 atoms): 1,653 to 2,293 s each on 16 vCPUs (AMD EPYC, Intel Xeon).", "single points on a molecule, up to r²SCAN+rVV10, in VASP (26 atoms): 203 s on 16 vCPUs (Intel Xeon).", "single points on a molecule, up to PBE0, in VASP (26 atoms): 118 s on 16 vCPUs (Intel Xeon)."]}